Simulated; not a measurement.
{"formula": "KCdF3", "space_group": "Pm-3m", "property": "lattice thermal conductivity", "of": {"temperature_K": 300}, "method": {"name": "harmonic phonons by finite displacements in r²SCAN", "program": "Our DFT code for the forces and phonopy 4.13 for the interpolation, with our own scripts for the force constants and sums", "known_error": "In our tests of r²SCAN, 11 of 136 crystals with a measured structure had an imaginary mode, and in 7 crystals whose lowest mode was at 20i to 73i cm⁻¹, VASP's lay within 9 cm⁻¹ of it."}, "notes": ["The remaining notes are on the crystal's structure and ground state.", "A real form can lie above another if it is made at high pressure or temperature. DFT can also misrank two forms, as r²SCAN puts rutile above anatase, and hcp Co above bcc.", "The gap of a halide in r²SCAN is typically 25 to 35% too narrow, by our tests."], "caution": "Some of these results are doubtful; see the notes after them.", "values": {"conductivity_W_per_m_K": null}, "structure": {"cell": {"a": 4.386}, "sites": [["K", "1a", 0, 0, 0], ["Cd", "1b", 0.5, 0.5, 0.5], ["F", "3c", 0, 0.5, 0.5]], "relaxed_in": "r²SCAN", "starting_structure": "a calculated one from the Materials Project"}, "ground_state": {"method": "r²SCAN", "program": "our DFT code", "energy_above_hull_meV_per_atom": 27, "magnetic_order": "none"}, "notes_on_the_results": {"notes": ["No conductivity was calculated, since the Boltzmann equation needs every phonon to be real.", "There are imaginary modes at 13 of the 14 wavevectors that were calculated. The lowest calculated mode is 98i cm⁻¹ at R. It has 100% of its kinetic energy on F. F moves furthest. So the crystal would distort at 0 K, unless zero-point motion prevents it. Heat can make such a structure stable, which harmonic phonons can't show.", "The remaining notes are on the crystal's structure and ground state.", "The crystal lies 27 meV per atom above another structure of this formula, a measured one (COD 1530090) in space group Pnma."]}, "run_times": {"this_property": ["Our DFT code, r²SCAN single point, 25 runs: from 6 s (5 atoms, 128 k-points) to 29 s (20 atoms, 32 k-points) on 4 vCPUs (AMD EPYC), summing to 8.2 min.", "Our DFT code, r²SCAN single point, 14 runs (40 atoms, 16 k-points): 14 to 19 s each on 16 vCPUs (AMD EPYC), summing to 3.7 min.", "Our DFT code, r²SCAN DFPT permittivity and Born charges with their ground state (5 atoms, 108 k-points, further k-points of its own for the field's response): 12 s on 4 vCPUs (AMD EPYC).", "phonopy, phonon spectrum and thermal properties from given force constants (5 atoms): 2 s on 4 vCPUs (AMD EPYC).", "phonopy, phonon density of states from given force constants (5 atoms): 5 s on 4 vCPUs (AMD EPYC).", "Together these used 94 vCPU-minutes."]}}